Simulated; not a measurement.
{"formula": "C8H8N2O4", "space_group": "P-1", "property": "electric field gradients and quadrupole couplings", "method": {"name": "r²SCAN+rVV10", "program": "dft", "known_error": "In our tests on 74 crystals, 83 quadrupole couplings of various elements lay typically 10% from the measured ones, and within 25% four times in five, though small ones can be far off."}, "notes": ["The gradients are for atoms at rest. Vzz is the tensor's principal value of largest size. A coupling is the size of eQVzz/h, for the isotope's tabulated quadrupole moment Q (Stone, IAEA, INDC(NDS)-0833, 2021). A site's number counts its element's sites in the structure's order.", "Our tests had no ²H, and no ¹⁴N in a molecule. Where water or a CH₃, NH₃ or NH₄ group turns, a measured coupling is an average, and can be far smaller.", "The remaining notes are on the crystal's structure and ground state.", "In a crystal of molecules, the gap in r²SCAN+rVV10 was typically 35 to 45% narrower than by G₀W₀ in our tests."], "caution": "Some of these results are doubtful; see the notes after them.", "values": {"sites": {"C1": {"Vzz_1e21_V_per_m2": 3.67, "asymmetry": 0.31}, "C2": {"Vzz_1e21_V_per_m2": 2.21, "asymmetry": 0.39}, "C3": {"Vzz_1e21_V_per_m2": 2.74, "asymmetry": 0.98}, "C4": {"Vzz_1e21_V_per_m2": -3.3, "asymmetry": 0.5}, "C5": {"Vzz_1e21_V_per_m2": -2.11, "asymmetry": 0.96}, "C6": {"Vzz_1e21_V_per_m2": 3.4, "asymmetry": 0.22}, "C7": {"Vzz_1e21_V_per_m2": 2.32, "asymmetry": 0.51}, "C8": {"Vzz_1e21_V_per_m2": 5.28, "asymmetry": 0.11}, "H1": {"Vzz_1e21_V_per_m2": 2.73, "asymmetry": 0.09, "isotope": "2H", "quadrupole_coupling_size_MHz": 0.188, "highest_NQR_line_MHz": 0.146}, "H2": {"Vzz_1e21_V_per_m2": 2.73, "asymmetry": 0.05, "isotope": "2H", "quadrupole_coupling_size_MHz": 0.189, "highest_NQR_line_MHz": 0.144}, "H3": {"Vzz_1e21_V_per_m2": 2.81, "asymmetry": 0.09, "isotope": "2H", "quadrupole_coupling_size_MHz": 0.194, "highest_NQR_line_MHz": 0.15}, "H4": {"Vzz_1e21_V_per_m2": 3.29, "asymmetry": 0.21, "isotope": "2H", "quadrupole_coupling_size_MHz": 0.228, "highest_NQR_line_MHz": 0.183}, "H5": {"Vzz_1e21_V_per_m2": 2.82, "asymmetry": 0.04, "isotope": "2H", "quadrupole_coupling_size_MHz": 0.195, "highest_NQR_line_MHz": 0.148}, "H6": {"Vzz_1e21_V_per_m2": 2.86, "asymmetry": 0.06, "isotope": "2H", "quadrupole_coupling_size_MHz": 0.198, "highest_NQR_line_MHz": 0.151}, "H7": {"Vzz_1e21_V_per_m2": 2.76, "asymmetry": 0.09, "isotope": "2H", "quadrupole_coupling_size_MHz": 0.191, "highest_NQR_line_MHz": 0.147}, "H8": {"Vzz_1e21_V_per_m2": 2.66, "asymmetry": 0.1, "isotope": "2H", "quadrupole_coupling_size_MHz": 0.184, "highest_NQR_line_MHz": 0.143}, "O1": {"Vzz_1e21_V_per_m2": -22.3, "asymmetry": 0.67, "isotope": "17O", "quadrupole_coupling_size_MHz": 13.8, "highest_NQR_line_MHz": 3.85}, "O2": {"Vzz_1e21_V_per_m2": -20.7, "asymmetry": 0.9, "isotope": "17O", "quadrupole_coupling_size_MHz": 12.8, "highest_NQR_line_MHz": 3.45}, "O3": {"Vzz_1e21_V_per_m2": -13.7, "asymmetry": 0.31, "isotope": "17O", "quadrupole_coupling_size_MHz": 8.49, "highest_NQR_line_MHz": 2.5}, "O4": {"Vzz_1e21_V_per_m2": 16.0, "asymmetry": 0.59, "isotope": "17O", "quadrupole_coupling_size_MHz": 9.88, "highest_NQR_line_MHz": 2.8}, "N1": {"Vzz_1e21_V_per_m2": -2.55, "asymmetry": 0.31, "Vzz_axis": "at 57° to its shortest bond (to O)", "isotope": "14N", "quadrupole_coupling_size_MHz": 1.26, "highest_NQR_line_MHz": 1.04}, "N2": {"Vzz_1e21_V_per_m2": -7.75, "asymmetry": 0.3, "Vzz_axis": "at 89° to the line to its nearest atom, an H", "isotope": "14N", "quadrupole_coupling_size_MHz": 3.83, "highest_NQR_line_MHz": 3.16}}}, "structure": {"cell": {"a": 7.024, "b": 7.975, "c": 8.514, "alpha": 102.8, "beta": 97.48, "gamma": 117.54}, "sites": [["C", "2i", 0.212, -0.01, 0.2275], ["C", "2i", 0.212, 0.8618, 0.3122], ["C", "2i", 0.2383, 0.1717, 0.3175], ["C", "2i", 0.2405, 0.9135, 0.4861], ["C", "2i", 0.2547, 0.7862, 0.7239], ["C", "2i", 0.2699, 0.2273, 0.4901], ["C", "2i", 0.2729, 0.0995, 0.5753], ["C", "2i", 0.2725, 0.6204, 0.9151], ["H", "2i", 0.1239, 0.6122, 0.9475], ["H", "2i", 0.1921, 0.9525, 0.094], ["H", "2i", 0.192, 0.7195, 0.2461], ["H", "2i", 0.2293, 0.6516, 0.484], ["H", "2i", 0.2905, 0.3694, 0.5568], ["H", "2i", 0.2954, 0.1401, 0.7088], ["H", "2i", 0.2764, 0.4857, 0.9145], ["H", "2i", 0.4219, 0.7527, 1.0015], ["O", "2i", 0.2258, 0.2601, 0.0793], ["O", "2i", 0.2292, 0.4535, 0.3034], ["O", "2i", 0.2609, 0.9166, 0.8333], ["O", "2i", 0.262, 0.6274, 0.7465], ["N", "2i", 0.2312, 0.3022, 0.2279], ["N", "2i", 0.2372, 0.7741, 0.5592]], "relaxed_in": "r²SCAN+rVV10", "starting_structure": "a measured one from the Crystallography Open Database"}, "ground_state": {"method": "r²SCAN+rVV10", "program": "dft", "energy_above_hull_meV_per_atom": 344, "magnetic_order": "none"}, "notes_on_the_results": {"notes": ["By Löwdin's projections, N1's p orbital along the axis of Vzz holds 1.13 electrons, and the two across it 1.06 each on average; N2's p orbital along the axis of Vzz holds 1.60 electrons, and the two across it 1.24 each on average. These counts move charge from anions to cations, so they compare only between sites with like neighbours, and to about 0.03 electron. In our tests such counts followed large changes of a gradient, but not always those of about 10%.", "Where the asymmetry is near 1, Vzz's sign and axis say little.", "The remaining notes are on the crystal's structure and ground state.", "Its volume ends 8% smaller than in the measured structure from which it began. The calculation leaves out thermal and zero-point expansion."]}, "run_times": {"this_property": ["r²SCAN+rVV10 single point with electric field gradients (44 atoms, 112 k-points): 15 s on 16 vCPUs (Intel Xeon).", "r²SCAN+rVV10 single point (44 atoms, 112 k-points): 30 s on 16 vCPUs (Intel Xeon).", "Together these used 12 vCPU-minutes."]}}